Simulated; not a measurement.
{"formula": "Ta4Mo2Ga3C3", "space_group": "C2/c", "property": "Bader charges", "method": {"name": "r²SCAN, with Bader's analysis of the density", "program": "our DFT code", "known_error": "In our tests on over 100 crystals, our DFT code's and VASP's mean charges of an element differed by 0.01 e in the median, and by about 0.3 e at most, in perchlorates, where our DFT code's match a calculation with all the electrons."}, "notes": ["A Bader charge is not an oxidation state: in a salt it's usually smaller, and in an alloy it also counts how the atoms share the space.", "Our own script averages the atoms' charges, and gives any maximum of the density on a bond between two like atoms of a non-metal or metalloid to those atoms.", "Electrons between the atoms, as in an electride, count as an atom's unless the density has a maximum there.", "The values leave out spin–orbit coupling."], "values": {"mean_charges_e": {"Ta": 1.42, "Mo": 0.74, "Ga": -0.54, "C": -1.84}, "mean_basin_volumes_Å3": {"Ta": 13.5, "Mo": 14.2, "Ga": 17.7, "C": 10.3}}, "structure": {"cell": {"a": 9.331, "b": 5.391, "c": 13.606, "beta": 103.26}, "sites": [["Ta", "8f", 0.114, 0.0879, 0.0916], ["Ta", "8f", 0.2216, 0.0808, 0.4085], ["Mo", "8f", 0.0514, 0.4197, 0.9138], ["Ga", "4e", 0, 0.8945, 0.25], ["Ga", "8f", 0.1554, 0.4279, 0.2512], ["C", "4c", 0.25, 0.25, 0], ["C", "8f", 0.0857, 0.2428, 0.5001]], "relaxed_in": "r²SCAN", "starting_structure": "a calculated one from the Open Quantum Materials Database"}, "ground_state": {"method": "r²SCAN", "program": "our DFT code", "energy_above_hull_meV_per_atom": 70, "magnetic_order": "none"}, "run_times": {"this_property": ["Our DFT code, r²SCAN single point with Bader charges (24 atoms, 300 k-points): 87 s on 16 vCPUs (Intel Xeon)."]}}